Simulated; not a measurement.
{"formula": "Eu2GeO5", "space_group": "C2/c", "property": "electric field gradients and quadrupole couplings", "method": {"name": "r²SCAN", "program": "dft", "known_error": "In our tests on 74 crystals, none a known magnet or with a U, 83 quadrupole couplings lay typically 10% from the measured ones, but small ones can be far off, and in four salts with nearly degenerate d orbitals Fe's Mössbauer splittings were mostly 1.6 to 3 times too large."}, "notes": ["The gradients are for atoms at rest. Vzz is the tensor's principal value of largest size. A coupling is the size of eQVzz/h, for the isotope's tabulated quadrupole moment Q (Stone, IAEA, INDC(NDS)-0833, 2021). A site's number counts its element's sites in the structure's order.", "Spin–orbit coupling is left out, which can move the gradients at and beside Eu. In our tests it moved some heavy elements' by next to nothing, and Bi's in Bi₂Se₃ by over half.", "The remaining notes are on the crystal's structure and ground state.", "r²SCAN puts Eu's filled 4f levels too high, which narrows the gap of a compound of divalent Eu or closes it, and its volume can be 5% too small. It also binds trivalent Eu too weakly, by about 0.6 eV for each Eu atom beyond its usual error, in our test against measurement.", "Beside the open 4f shell of trivalent Ce, Eu or Yb, the gap in r²SCAN usually opens at the 4f levels, and was 4 to 8 times too narrow in our tests on five oxides.", "r²SCAN can choose the wrong magnetic order, or give one to a crystal that really has none."], "caution": "Some of these results are doubtful; see the notes after them.", "values": {"sites": {"Eu1": {"Vzz_1e21_V_per_m2": null}, "Eu2": {"Vzz_1e21_V_per_m2": null}, "Ge": {"Vzz_1e21_V_per_m2": 3.84, "asymmetry": 0.88, "isotope": "73Ge", "quadrupole_coupling_size_MHz": 18.2, "highest_NQR_line_MHz": 2.84}, "O1": {"Vzz_1e21_V_per_m2": -1.74, "asymmetry": 0.72, "isotope": "17O", "quadrupole_coupling_size_MHz": 1.08, "highest_NQR_line_MHz": 0.298}, "O2": {"Vzz_1e21_V_per_m2": 7.98, "asymmetry": 0.2, "Vzz_axis": "towards a neighbouring Ge", "isotope": "17O", "quadrupole_coupling_size_MHz": 4.94, "highest_NQR_line_MHz": 1.47}, "O3": {"Vzz_1e21_V_per_m2": 7.06, "asymmetry": 0.28, "Vzz_axis": "towards a neighbouring Ge", "isotope": "17O", "quadrupole_coupling_size_MHz": 4.37, "highest_NQR_line_MHz": 1.29}, "O4": {"Vzz_1e21_V_per_m2": 8.75, "asymmetry": 0.11, "Vzz_axis": "towards a neighbouring Ge", "isotope": "17O", "quadrupole_coupling_size_MHz": 5.42, "highest_NQR_line_MHz": 1.62}, "O5": {"Vzz_1e21_V_per_m2": 7.91, "asymmetry": 0.04, "Vzz_axis": "towards a neighbouring Ge", "isotope": "17O", "quadrupole_coupling_size_MHz": 4.9, "highest_NQR_line_MHz": 1.47}}}, "structure": {"cell": {"a": 15.013, "b": 6.979, "c": 10.739, "beta": 121.86}, "sites": [["Eu", "8f", 0.0362, 0.244, 0.4666], ["Eu", "8f", 0.1401, 0.1219, 0.8363], ["Ge", "8f", 0.1826, 0.4104, 0.3091], ["O", "8f", 0.0152, 0.0942, 0.8944], ["O", "8f", 0.0848, 0.5002, 0.1382], ["O", "8f", 0.1172, 0.2088, 0.3231], ["O", "8f", 0.199, 0.148, 0.6743], ["O", "8f", 0.2021, 0.4256, 0.9443]], "relaxed_in": "r²SCAN", "starting_structure": "a guess, made by putting other elements into another crystal's structure, and relaxing or resizing it with learned potentials"}, "ground_state": {"method": "r²SCAN", "program": "dft", "energy_above_hull_meV_per_atom": 24, "magnetic_order": "antiferromagnetic"}, "notes_on_the_results": {"notes": ["In 10²¹ V/m², Vzz comes out as +14.6 (asymmetry 0.29) at Eu1 and +15.0 (asymmetry 0.83) at Eu2. That isn't given as a value, since the f shell isn't half full, and this calculation can't be relied on for which of its orbitals are filled.", "The gradients are those of the magnetic state, whose order, uneven filling of the orbitals or slight distortion can give a site a gradient or an asymmetry that the structure's symmetry forbids. Where it makes a site's atoms differ, the largest is given. Vzz runs from −1.74 to +1.27 at O1, from +7.45 to +7.91 at O5, from +13.7 to +14.6 at Eu1, from −14.0 to +15.0 at Eu2 and from +3.18 to +3.84 at Ge. An NQR line leaves out the hyperfine field of that order, which would split it.", "Where the asymmetry is near 1, Vzz's sign and axis say little.", "The remaining notes are on the crystal's structure and ground state.", "The crystal lies 24 meV per atom above another structure of this formula, one built by analogy with a form of Y₂GeO₅, in space group Pnma.", "Another structure of this formula, one from the Materials Project in space group P2_1/c, lies 21 meV per atom below the crystal.", "Its Eu has a moment of about 6 μB, which marks it as trivalent, or nearly so. The real trivalent ion has no moment in its ground state, since its orbital moment, which is left out here, cancels its spin. r²SCAN also puts its one empty majority-spin 4f level at or just above the Fermi level, which closes any real gap or makes it far too narrow.", "In its magnetic order, a distortion strains the crystal by up to 0.5% and shifts atoms by up to 0.05 Å, which is averaged out in the structure that is given."]}, "run_times": {"this_property": ["r²SCAN single point with electric field gradients, with its SCF unconverged (64 atoms, 50 k-points, spin-polarised): 18 min on 16 vCPUs (AMD EPYC).", "r²SCAN single point with electric field gradients (64 atoms, 50 k-points, spin-polarised): 40 min on 32 vCPUs (Intel Xeon).", "r²SCAN single point, with its SCF unconverged (64 atoms, 50 k-points, spin-polarised): 15 min on 16 vCPUs (AMD EPYC).", "r²SCAN single point (64 atoms, 50 k-points, spin-polarised): 56 min on 32 vCPUs (AMD EPYC).", "Together these used 60 vCPU-hours."]}}